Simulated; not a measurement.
{"formula": "Nb3TeI7", "space_group": "P3m1", "property": "Bader charges", "method": {"name": "r²SCAN+rVV10, with Bader's analysis of the density", "program": "our DFT code", "known_error": "In our tests on over 100 crystals, our DFT code's and VASP's mean charges of an element differed by 0.01 e in the median, and by about 0.3 e at most, in perchlorates, where our DFT code's match a calculation with all the electrons."}, "notes": ["Sites are numbered by element in the order of the structure's list, and are given only where an element's atoms differ by 0.05 e or more.", "A Bader charge is not an oxidation state: in a salt it's usually smaller, and in an alloy it also counts how the atoms share the space.", "Our own script averages the atoms' charges, and gives any maximum of the density on a bond between two like atoms of a non-metal or metalloid to those atoms.", "The values leave out spin–orbit coupling."], "caution": "The crystal's structure or ground state is in some doubt; see the notes after the results.", "values": {"mean_charges_e": {"Nb": 1.24, "Te": -0.51, "I": -0.46}, "charges_of_unlike_sites_e": {"I1": -0.5, "I2": -0.49, "I3": -0.41}, "mean_basin_volumes_Å3": {"Nb": 15.8, "Te": 34.5, "I": 38.9}}, "structure": {"cell": {"a": 7.67, "c": 6.949}, "sites": [["Nb", "3d", 0.132, 0.868, 0], ["Te", "1a", 0, 0, 0.2971], ["I", "1b", "1/3", "2/3", 0.7865], ["I", "3d", 0.5012, 0.4988, 0.2229], ["I", "3d", 0.8309, 0.1691, 0.7363]], "relaxed_in": "r²SCAN+rVV10", "starting_structure": "a calculated one from the Materials Project"}, "ground_state": {"method": "r²SCAN+rVV10", "program": "our DFT code", "energy_above_hull_meV_per_atom": 0, "magnetic_order": "none"}, "notes_on_the_results": {"notes": ["The remaining notes are on the crystal's structure and ground state.", "At its size, the gap in r²SCAN+rVV10 is typically 20 to 40% too narrow, by our tests, and can be under half the real one."]}, "run_times": {"this_property": ["Our DFT code, r²SCAN+rVV10 single point with Bader charges (11 atoms, 150 k-points): 54 s on 4 vCPUs (AMD EPYC)."]}}